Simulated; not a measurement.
{"title": "Diffusion of V through RhSi, by Rh vacancies", "series": ["Guests in RhSi, on the Rh site", "V in silicides, on a metal's site"], "method": "Plane-wave PAW DFT in our DFT code, in a neutral periodic cell of the ideal crystal, of fixed size, at 0 K, with no zero-point energy or spin–orbit coupling. The learned potential PET-OMat-S 1.0 proposed starting structures, and gives none of the values. r²SCAN relaxed them with quicker settings: a 2×2×2 k-mesh, a smearing of 0.2 eV, coarser grids, larger cores for a host's late metals, and plane waves that fade out around 390 eV. r²SCAN's energies are single points at those structures, on a 6×6×5 mesh (interpolated from a coarser one) with that cutoff at 450 eV and a search for lower electronic and magnetic states, and are extrapolated from a smearing of 0.1 eV to none. PBEsol, RPBE and optB86b-vdW gave single points on the coarse mesh, with spin only where r²SCAN has moments and with those structures stretched to each one's own lattice, and take r²SCAN's correction for the mesh.", "search": "The potential found 17 forms and tried 85 paths between them. r²SCAN then made 15 relaxations, screened the saddles that could matter by single points, and made 14 climbing-image elastic bands, from bent starts. No saddle's vibrations were calculated. The search allows one vacancy, within 5.2 Å of the guest, and at most one host atom on a wrong site, so it leaves out clusters of vacancies. This is diffusion through the perfect lattice, while in a real film grain boundaries are often much faster.", "definitions": "The migration barrier is the highest saddle of the lowest path found on which the guest can travel without end, over the defect's lowest form. The pair has to travel as a whole, so the vacancy must also get round the guest, or leave it and come back. A binding energy is positive where the two attract. The activation energies are the highest saddle over the lone guest on its site, with and without the cost of making the vacancy, and hold at low temperature while few guests are paired. But where a vacancy costs less than the binding energy, most guests on these sites are paired in equilibrium, so the one with equilibrium vacancies counts from the pair, and equals the migration barrier. Clusters aren't allowed for. A guest that prefers another sort of site has to pay that difference too. A removed host atom goes to a reservoir at either of two limits. Each is where the host meets that pure element (face-centred cubic Rh; diamond-cubic Si) or, if that comes first, where the other element's vacancies cost nothing. Each method has its own limits, which are named as in r²SCAN. These are outer bounds, which ignore antisites, the host's other compounds and any that the guest would form. A relaxation volume is by how much the defect would swell the crystal at a fixed shape (which the bulk modulus also assumes), and directions are on the conventional cell's three axes.", "known_errors": "Against measurements, the main method's activation energies with equilibrium vacancies, taken at a pure element's chemical potential or midway between the two and not at these records' narrower limits, were 51% off on average (2.25 eV, and at worst 101% too high, for Mo in MoSi₂) for 10 cases in TiC, ZrC, NbC, NiAl, MoSi₂, TiSi₂, CoSi₂ and TiN, and 9 were too high. That misses our mark for the values. The other functionals erred alike. The cell's size and the search's limits explain a part. The rest, which wasn't tested, is probably that real samples are off stoichiometry, and diffuse by clusters of defects or along boundaries. So diffusion in a real film may be many decades faster. The barrier wasn't checked apart from the other terms. In tests, a final mesh 1.6 times as dense moved 9 barriers by 0.01 eV on average (0.4% of their size, and 0.03 eV at most), and 21 vacancies' formation energies by 0.03 eV on average (1.4% of their size, and 0.13 eV at most). Cells of twice the size moved 14 barriers by 0.09 eV on average (3.0% of their size, and 0.39 eV at most), and 12 vacancies' formation energies by 0.07 eV on average (2.3% of their size, and 0.29 eV at most). VASP in our DFT code's place moved 7 barriers by 0.01 eV on average (0.3% of their size, and 0.02 eV at most), and 4 vacancies' formation energies by 0.01 eV on average (0.3% of their size, and 0.02 eV at most). The search can miss a lower path or form. Of 53 routes that a test searched again, twice as hard and with other potentials, 4 ended with a saddle or a resting form over 0.1 eV lower, and 2 with one that much higher, by up to 23% of the barrier. Binding energies are less sure in proportion. The denser mesh moved 7 of them by 0.03 eV on average (9% of their size, and 0.06 eV at most), and the larger cells moved 10 by 0.04 eV (10%, and 0.14 eV at most).", "doubts": ["Some of these results are doubtful; see the notes after them."], "host": {"name": "RhSi", "structure": "MnP type", "space_group": "Pnma (62)", "r²SCAN lattice constants, Å": [5.545, 3.092, 6.376], "r²SCAN bulk modulus, GPa": 218, "supercell": "96 sites, at least 11.26 Å from their images", "formation energy, eV per atom": {"r²SCAN": -0.85, "PBEsol": -0.88, "RPBE": -0.79, "optB86b-vdW": -0.78}, "r²SCAN mean Bader charges, e": {"Rh": -0.81, "Si": 0.81}, "r²SCAN chemical potentials, in eV from the pure elements'": {"Rh-rich": {"Rh": 0.0, "Si": -1.69}, "Si-rich": {"Rh": -1.69, "Si": 0.0}}}, "values": {"migration barrier, eV": {"r²SCAN": 3.04, "PBEsol": 2.96, "RPBE": 2.69, "optB86b-vdW": 2.81}, "vacancy's formation energy, eV": {"against pure Rh": {"r²SCAN": 2.96, "PBEsol": 2.87, "RPBE": 2.72, "optB86b-vdW": 2.73}, "Rh-rich": {"r²SCAN": 2.96, "PBEsol": 2.87, "RPBE": 2.72, "optB86b-vdW": 2.73}, "Si-rich": {"r²SCAN": 1.27, "PBEsol": 1.1, "RPBE": 1.14, "optB86b-vdW": 1.16}}, "activation energy with equilibrium vacancies, eV": {"Rh-rich": {"r²SCAN": 5.72, "PBEsol": 5.62, "RPBE": 5.19, "optB86b-vdW": 5.32}, "Si-rich": {"r²SCAN": 4.03, "PBEsol": 3.85, "RPBE": 3.61, "optB86b-vdW": 3.75}}, "binding energy of the lowest pair, eV": {"r²SCAN": 0.28, "PBEsol": 0.21, "RPBE": 0.22, "optB86b-vdW": 0.22}, "activation energy at a fixed concentration of vacancies, eV": {"r²SCAN": 2.76, "PBEsol": 2.74, "RPBE": 2.47, "optB86b-vdW": 2.59}, "r²SCAN binding energy of a pair 4.48 Å apart, partly with the quicker settings, eV": 0.12, "the path's highest hop that moves the guest": {"in which": "the guest moves 3.23 Å", "its top over the lowest pair, eV": {"r²SCAN": 2.21, "PBEsol": 2.09, "RPBE": 1.95, "optB86b-vdW": 2.06}}, "directions": "That barrier is for travel along [0 1 0] or any equivalent. A vacancy that goes further than 5.2 Å from the guest wasn't tried, and might open more directions at that barrier.", "migration barrier within the (0 0 1) plane or any equivalent (an upper bound), eV": {"r²SCAN": 3.16, "PBEsol": 3.03, "RPBE": 2.76, "optB86b-vdW": 2.91}, "migration barrier in all three dimensions (an upper bound), eV": {"r²SCAN": 3.32, "PBEsol": 3.59, "RPBE": 3.15, "optB86b-vdW": 3.29}, "agreement": "r²SCAN, PBEsol, RPBE and optB86b-vdW put the migration barrier from 2.69 to 3.04 eV, a spread of 12% of r²SCAN's value."}, "rates": {"about": "Each is log₁₀ of a rate in s⁻¹, as ν exp(−E/kT) with that functional's energy. ν is 4.2 THz, the frequency in a sine-shaped well of the limiting hop's r²SCAN height, length and mass. That leaves out the entropy and the number of equivalent hops, which can add two or more decades, and an error of 0.1 eV is 0.75 decades at 400 °C.", "one pair's passages over the highest saddle": {"100 °C": {"r²SCAN": -28.4, "PBEsol": -27.3, "RPBE": -23.7, "optB86b-vdW": -25.4}, "400 °C": {"r²SCAN": -10.1, "PBEsol": -9.5, "RPBE": -7.5, "optB86b-vdW": -8.4}, "800 °C": {"r²SCAN": -1.7, "PBEsol": -1.3, "RPBE": -0.0, "optB86b-vdW": -0.6}}}, "the lowest form, in r²SCAN": {"form": "The guest is on a site of Rh, 0.04 Å from its centre. Empty site: Rh (4.1 Å from the guest).", "guest's nearest atoms' distances, Å": {"Si": [2.45, 2.49, 2.49, 2.54, 2.54, 2.55], "Rh": [2.79, 2.86, 2.94, 2.94, 3.04, 3.08]}, "guest's Bader charge, e": 1.02, "guest's Bader volume, Å³": 10.2, "guest's moment, μB": 1.82, "relaxation volume, Å³": -2.3, "atoms around the guest (x y z from it, Å)": "Si -1.11 1.49 1.59; Si -1.08 -1.56 1.61; Si -1.85 -0.01 -1.67; Si 1.77 1.58 -0.92; Si 0.95 0.04 2.36; Si 1.76 -1.61 -0.92; Rh 2.72 -0.01 0.61; Rh -2.79 -0.01 0.61; Rh -0.05 1.50 -2.52; Rh -0.05 -1.51 -2.53; Rh -0.02 3.04 0.08; Rh -0.02 -3.08 0.04"}, "the highest saddle, in r²SCAN": {"on a hop in which": "an atom of Rh moves 2.74 Å", "that atom's nearest atoms' distances, Å": {"Si": [2.25, 2.3, 2.33, 2.78, 2.86]}, "guest's nearest atoms' distances, Å": {"Si": [2.44, 2.48, 2.49, 2.53, 2.55, 2.59], "Rh": [2.8, 2.84, 2.9, 2.9, 3.01, 3.1]}, "guest's Bader charge, e": 1.03, "guest's Bader volume, Å³": 10.2, "guest's moment, μB": 1.74, "relaxation volume, Å³": 1.2, "atoms around the guest (x y z from it, Å)": "Si -1.02 -1.17 1.88; Si -1.85 -0.04 -1.65; Si -1.06 1.53 1.66; Si 1.79 1.55 -0.90; Si 1.73 -1.67 -0.86; Si 1.03 -0.03 2.37; Rh 2.72 -0.06 0.64; Rh -2.78 -0.09 0.61; Rh -0.06 -1.55 -2.45; Rh -0.05 1.49 -2.49; Rh -0.01 3.01 0.08; Rh -1.30 -2.79 0.35"}, "path": {"about": "Energies here are r²SCAN's with the quicker settings, over form A, which is the lowest with the final ones. These hops can be repeated without end, and each round advances the guest by 3.09 Å along [0 1 0] on average.", "forms": {"A": {"energy, eV": 0.0, "form": "The guest is on a site of Rh, 0.04 Å from its centre. Empty site: Rh (4.1 Å from the guest)."}, "B": {"energy, eV": 0.14, "form": "The guest is on a site of Rh, 0.11 Å from its centre. Empty site: Rh (4.1 Å from the guest)."}, "C": {"energy, eV": 0.66, "form": "The guest is on a site of Rh, 0.11 Å from its centre. Empty site: Rh (3.2 Å from the guest)."}, "D": {"energy, eV": 0.23, "form": "The guest is on a site of Rh, 0.09 Å from its centre. Empty site: Rh (4.2 Å from the guest)."}, "E": {"energy, eV": 0.38, "form": "The guest is on a site of Rh, 0.11 Å from its centre. Empty site: Rh (2.8 Å from the guest)."}}, "hops": [{"from": "B", "to": "C", "in which": "an atom of Rh moves 2.76 Å", "top, eV": 2.99}, {"from": "C", "to": "D", "in which": "an atom of Rh moves 2.74 Å", "top, eV": 3.02}, {"from": "D", "to": "E", "in which": "an atom of Rh moves 3.1 Å", "top, eV": 2.99}, {"from": "E", "to": "D", "in which": "an atom of Rh moves 3.1 Å", "top, eV": 2.99}, {"from": "D", "to": "C", "in which": "an atom of Rh moves 2.74 Å", "top, eV": 3.02}, {"from": "C", "to": "C", "in which": "the guest moves 3.23 Å", "top, eV": 2.16}, {"from": "C", "to": "B", "in which": "an atom of Rh moves 2.76 Å", "top, eV": 2.99}]}, "notes_on_the_results": {"doubts": ["A host atom's hop limits the path, and atoms can take wrong sites well under its top. Cycles with two host atoms on wrong sites weren't tried, so the barrier is an upper bound."]}, "run_times": ["r²SCAN relaxation of the perfect supercell, in our DFT code (96 atoms): 36 s on 16 vCPUs (AMD EPYC).", "r²SCAN single points at the full cutoff, on the fine mesh with a search for lower electronic states, and on the coarse mesh, in our DFT code, 13 runs (95 to 96 atoms): 25 to 65 s each on one H100.", "single points in PBEsol, RPBE, optB86b-vdW, in our DFT code, 4 runs (95 to 96 atoms): 8 to 143 s each on one H100.", "relaxations of a reference crystal or molecule in each functional, in our DFT code, 8 runs (1 to 8 atoms): 6 to 69 s each on 8 vCPUs (AMD EPYC).", "a search for forms and paths with the learned potential PET-OMat-S 1.0, which only proposes structures (95 atoms): 531 s on 8 vCPUs (Intel Xeon).", "a stretch of the search for the lowest path, which is many r²SCAN relaxations and elastic bands, in our DFT code (95 atoms): 378 s on one H100.", "a search for single sites' forms with the learned potential PET-OMat-S 1.0, which only proposes structures, 2 runs (95 to 96 atoms): 52 to 259 s each on 4 vCPUs (AMD EPYC).", "r²SCAN relaxations of one site, in our DFT code, 2 runs (95 to 96 atoms): 76 to 160 s each on 8 vCPUs (AMD EPYC, AMD EPYC 9755)."]}